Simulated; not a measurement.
{"formula": "La2NbO5", "space_group": "Pnma", "property": "electric field gradients and quadrupole couplings", "method": {"name": "r²SCAN", "program": "dft", "known_error": "In our tests on 74 crystals, none a known magnet or with a U, 83 quadrupole couplings lay typically 10% from the measured ones, but small ones can be far off, and in four salts with nearly degenerate d orbitals Fe's Mössbauer splittings were mostly 1.6 to 3 times too large."}, "notes": ["The gradients are for atoms at rest. Vzz is the tensor's principal value of largest size. A coupling is the size of eQVzz/h, for the isotope's tabulated quadrupole moment Q (Stone, IAEA, INDC(NDS)-0833, 2021). A site's number counts its element's sites in the structure's order.", "The gradients are those of the magnetic state, whose order, uneven filling of the orbitals or slight distortion can give a site a gradient or an asymmetry that the structure's symmetry forbids. Where it makes a site's atoms differ, the largest is given. An NQR line leaves out the hyperfine field of that order, which would split it.", "The remaining notes are on the crystal's structure and ground state.", "Without a U, r²SCAN can turn an insulating oxide or halide with moments into a metal.", "r²SCAN can give a metal moments that are too large, or that the real one lacks, and can choose the wrong order."], "caution": "Some of these results are doubtful; see the notes after them.", "values": {"sites": {"La1": {"Vzz_1e21_V_per_m2": 17.9, "asymmetry": 0.04, "isotope": "139La", "quadrupole_coupling_size_MHz": 89.1, "highest_NQR_line_MHz": 19.1}, "La2": {"Vzz_1e21_V_per_m2": 9.53, "asymmetry": 0.01, "isotope": "139La", "quadrupole_coupling_size_MHz": 47.5, "highest_NQR_line_MHz": 10.2}, "Nb": {"Vzz_1e21_V_per_m2": -13.0, "asymmetry": 0.88, "Vzz_axis": "towards a neighbouring O", "isotope": "93Nb", "quadrupole_coupling_size_MHz": 101, "highest_NQR_line_MHz": 15.7}, "O1": {"Vzz_1e21_V_per_m2": -1.59, "asymmetry": 0.87, "isotope": "17O", "quadrupole_coupling_size_MHz": 0.983, "highest_NQR_line_MHz": 0.266}, "O2": {"Vzz_1e21_V_per_m2": -1.72, "asymmetry": 0.52, "isotope": "17O", "quadrupole_coupling_size_MHz": 1.07, "highest_NQR_line_MHz": 0.306}, "O3": {"Vzz_1e21_V_per_m2": -4.11, "asymmetry": 0.87, "isotope": "17O", "quadrupole_coupling_size_MHz": 2.55, "highest_NQR_line_MHz": 0.688}, "O4": {"Vzz_1e21_V_per_m2": -3.19, "asymmetry": 0.82, "isotope": "17O", "quadrupole_coupling_size_MHz": 1.98, "highest_NQR_line_MHz": 0.538}, "O5": {"Vzz_1e21_V_per_m2": -0.81, "asymmetry": 0.84, "isotope": "17O", "quadrupole_coupling_size_MHz": 0.501, "highest_NQR_line_MHz": 0.136}}}, "structure": {"cell": {"a": 11.217, "b": 3.98, "c": 11.443}, "sites": [["La", "4c", 0.0984, 0.25, 0.2218], ["La", "4c", 0.1278, 0.25, 0.5717], ["Nb", "4c", 0.1832, 0.25, 0.881], ["O", "4c", 0.0397, 0.25, 0.7915], ["O", "4c", 0.2333, 0.25, 0.0442], ["O", "4c", 0.2633, 0.25, 0.3826], ["O", "4c", 0.2818, 0.25, 0.7382], ["O", "4c", 0.4969, 0.25, 0.0964]], "relaxed_in": "r²SCAN", "starting_structure": "a calculated one from the Alexandria database"}, "ground_state": {"method": "r²SCAN", "program": "dft", "energy_above_hull_meV_per_atom": 91, "magnetic_order": "ferromagnetic", "kind_of_order_is_decided_in_this_method": false}, "notes_on_the_results": {"notes": ["By Löwdin's projections, Nb's d orbitals hold 3.28 electrons, and dxy + dx²−y² − (dxz + dyz)/2 − dz² is +0.19, with z along the axis of Vzz. These counts move charge from anions to cations, so they compare only between sites with like neighbours, and to about 0.03 electron. A positive imbalance makes Vzz more positive, but uneven p orbitals, which aren't counted, often outweigh it.", "At La1, La2, O1, O2, O3, O4 and O5, a coarser mesh of k-points may change the gradient by up to a quarter, or by 0.04 × 10²¹ V/m² where it is small.", "Where the asymmetry is near 1, Vzz's sign and axis say little.", "The remaining notes are on the crystal's structure and ground state.", "The magnetic order is undecided, since the lowest states are too close to rank with confidence."]}, "run_times": {"this_property": ["r²SCAN single point with electric field gradients, 2 runs (32 atoms, spin-polarised): 71 s (108 k-points) and 1.9 min (224 k-points) on 16 vCPUs (AMD EPYC).", "r²SCAN single point (32 atoms, 162 k-points, spin-polarised): 2.2 min on 16 vCPUs (AMD EPYC).", "Together these used 86 vCPU-minutes."]}}